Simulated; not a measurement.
{"formula": "CsTl2Cu2F7", "space_group": "Immm", "property": "band gap", "method": {"name": "HSE06, without phonons or spin–orbit coupling, but for the values that name the coupling", "program": "dft", "known_error": "In our tests on 44 magnetic insulators of 3d metals, HSE06 missed the measured gap, mostly an edge of absorption, by 0.7 eV on average, and was usually too wide."}, "notes": ["Whether the gap is direct is judged in the zone of the magnetic cell, which is twice as large as the crystal's primitive cell and folds its bands.", "Excitations within a partly filled d shell can absorb light far below this gap.", "That is with the moments along c, and is only an estimate, since a magnet's band edges may be other states in the two methods.", "The remaining notes are on the crystal's structure and ground state.", "r²SCAN can choose the wrong magnetic order, or give one to a crystal that really has none."], "caution": "The crystal's structure or ground state is in some doubt; see the notes after the results.", "structure": {"cell": {"a": 3.987, "b": 4.557, "c": 21.483}, "sites": [["Cs", "2a", 0, 0, 0], ["Tl", "4i", 0, 0, 0.1839], ["Cu", "4i", 0, 0, 0.4073], ["F", "2c", 0.5, 0.5, 0], ["F", "4i", 0, 0, 0.3206], ["F", "4j", 0.5, 0, 0.1003], ["F", "4j", 0.5, 0, 0.4071]], "relaxed_in": "r²SCAN", "starting_structure": "a calculated one from the Alexandria database"}, "values": {"band_gap_eV": 3.62, "gap_type": "indirect", "least_direct_gap_eV": 3.65, "band_gap_with_spin_orbit_eV": 3.62, "sizes_of_the_largest_moments_within_atomic_spheres_μB": {"Cu": 0.81}}, "ground_state": {"method": "r²SCAN", "program": "dft", "energy_above_hull_meV_per_atom": 41, "band_gap_eV": 0.66, "band_gap_with_spin_orbit_eV": 0.65, "magnetic_order": "antiferromagnetic", "kind_of_order_is_decided_in_this_method": false}, "notes_on_the_results": {"notes": ["Spin–orbit coupling doesn't change the gap in r²SCAN on this structure, and so is taken not to change HSE06's.", "The remaining notes are on the crystal's structure and ground state.", "The crystal's relaxation began in space group I4/mmm with 12 atoms in the primitive cell, and didn't keep that symmetry.", "Against the structure on which the magnetic orders were first compared, the lowest one's relaxation strains the crystal by up to 7.4% and shifts atoms by up to 0.09 Å.", "The magnetic order is in doubt, since the runs that ranked the orders may have filled the orbitals differently."]}, "run_times": {"this_property": ["HSE06 single point with band energies (24 atoms, 25 k-points, bands at 5 k-points, spin-polarised): 2.1 min on 16 vCPUs (Intel Xeon)."]}}